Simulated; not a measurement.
{"formula": "Ir2MoSi", "space_group": "P4/mmm", "property": "band gap", "method": {"name": "HSE06, without phonons or spin–orbit coupling", "program": "dft", "known_error": "In our tests HSE06 closed several narrow gaps, of up to 0.3 eV, and an optical one of 0.75 eV. A zero can also be false where the real crystal has a lower symmetry."}, "notes": ["An atomic sphere holds only a third to three quarters of a 4d or 5d ion's spin."], "caution": "The crystal's structure or ground state is in some doubt; see the notes after the results.", "structure": {"cell": {"a": 2.811, "c": 7.011}, "sites": [["Ir", "2g", 0, 0, 0.2894], ["Mo", "1c", 0.5, 0.5, 0], ["Si", "1d", 0.5, 0.5, 0.5]], "relaxed_in": "r²SCAN", "starting_structure": "a calculated one from the Alexandria database"}, "values": {"band_gap_eV": 0.0, "sizes_of_the_largest_moments_within_atomic_spheres_μB": {"Mo": 0.98}}, "ground_state": {"method": "r²SCAN", "program": "dft", "energy_above_hull_meV_per_atom": 75, "band_gap_eV": 0.0, "band_gap_with_spin_orbit_eV": 0.0, "magnetic_order": "antiferromagnetic"}, "notes_on_the_results": {"notes": ["The remaining notes are on the crystal's structure and ground state.", "Only some starts reach its moments, and DFT often gives such a metal moments that the real one lacks, so this one's may not be real."]}, "run_times": {"this_property": ["HSE06 single point with band energies (8 atoms, 128 k-points, bands at 6 k-points, spin-polarised): 62 s on 16 vCPUs (Intel Xeon).", "HSE06 single point (8 atoms, 128 k-points, spin-polarised): 38 s on 16 vCPUs (Intel Xeon).", "Together these used 27 vCPU-minutes."]}}